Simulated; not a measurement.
{"formula": "Y3MnGaS7", "space_group": "P6_3", "property": "surface energy and band edges", "of": {"face": "(1 1 -2 0)", "termination": "Y, with YS2 at 0.69 Å beneath it as cut"}, "method": {"name": "r²SCAN on a slab, with HSE06 for the band edges that are marked so", "program": "dft", "known_error": "Magnets with a gap are untested, and on ten faces of other crystals ionisation energies were on average 0.8 eV too low in r²SCAN and 0.4 eV off in HSE06, and up to 1.7 and 1.1 too low."}, "notes": ["The slab was started in the crystal's magnetic order, and no other was tried at the face.", "The band edges are the crystal's own, and leave out the face's states in the gap.", "The moments are sizes, for each element's outermost atoms, however deep those lie. Each is within a sphere whose radius is about 0.4 of its atom's shortest bond, so a change in that bond at the face changes the value by that alone.", "The cut isn't flat, but goes round some atoms.", "The slab's atoms weren't shaken in DFT, so any distortion that orders the orbitals at the face may have been missed. In our tests with a U on six faces whose ions have a choice of orbitals, shaking lowered two surface energies, by 12 and 23%.", "The slab is bare and stoichiometric. A learned potential (PET-OMat) chose its cut and starting positions, from which r²SCAN relaxed it, with its middle held. A reconstruction may have been missed.", "The remaining notes are on the crystal's structure and ground state.", "r²SCAN can choose the wrong magnetic order, or give one to a crystal that really has none."], "caution": "Some of these results are doubtful; see the notes after them.", "structure": {"cell": {"a": 9.693, "c": 6.147}, "sites": [["Y", "6c", 0.1516, 0.3794, 0], ["Mn", "2a", 0, 0, 0.3211], ["Ga", "2b", "1/3", "2/3", 0.4251], ["S", "2b", "1/3", "2/3", 0.7907], ["S", "6c", 0.0912, 0.5724, 0.2658], ["S", "6c", 0.1044, 0.2425, 0.587]], "relaxed_in": "r²SCAN", "starting_structure": "a guess, made by putting other elements into another crystal's structure, and relaxing or resizing it with learned potentials", "slab": {"atoms": 120, "thickness_A": 24.2, "surface_cell": {"a": 6.15, "b": 16.79, "gamma": 90.0}}}, "values": {"surface_energy_J_per_m2": 0.81, "ionisation_energy_eV": 4.12, "electron_affinity_eV": 2.32, "ionisation_energy_hse06_eV": 4.73, "electron_affinity_hse06_eV": 1.91, "gap_at_face_eV": 1.69, "filled_surface_states_above_valence_top_eV": 0.12, "tensile_surface_stress_averaged_over_directions_N_per_m": 0.2, "outer_atoms_move_out_from_slab_middle_A": {"Y": -0.48}, "moment_within_spheres_of_topmost_atoms_μB": {"Mn": 4.14}, "their_moment_within_spheres_in_the_crystal_μB": {"Mn": 4.18}}, "ground_state": {"method": "r²SCAN", "program": "dft", "energy_above_hull_meV_per_atom": 12, "magnetic_order": "antiferromagnetic"}, "notes_on_the_results": {"notes": ["The cut breaks 13.6 Y–S (2.76 to 2.99 Å) bonds per nm², besides 1.9 Y–Mn (3.39 Å) contacts, for the two new faces together.", "Another cut of this face, which the learned potential puts about as low or lower, wasn't calculated to the end or failed a check.", "The remaining notes are on the crystal's structure and ground state.", "Without a U, the gap in r²SCAN of a compound with moments on an open d shell can be several times too narrow."]}, "run_times": {"this_property": ["The learned potential PET-OMat, first guess at the structure, which DFT may not use (24 atoms): 10 s on 4 vCPUs (AMD EPYC).", "The learned potential PET-OMat, screening and relaxations of candidate slabs, 6 runs: from 57 s (at most 96 atoms, 1 face) to 8.2 min (at most 96 atoms, 12 faces) on 16 vCPUs (AMD EPYC), summing to 20 min.", "r²SCAN single point, 21 runs (spin-polarised): from 18 s (24 atoms, 36 k-points) to 15 min (120 atoms, 6 k-points, cell with vacuum) on 16 vCPUs (Intel Xeon), summing to 66 min.", "r²SCAN single point, 2 runs (120 atoms, 30 k-points, spin-polarised, cell with vacuum): 14 to 15 min each on 32 vCPUs (Intel Xeon).", "r²SCAN relaxation in a fixed cell, 6 runs (spin-polarised, cell with vacuum): from 69 s (48 atoms, 6 k-points, 5 steps) to 8.4 min (120 atoms, 8 k-points, 6 steps) on 16 vCPUs (Intel Xeon), summing to 24 min.", "r²SCAN single point with band energies, 4 runs (spin-polarised): from 21 s (24 atoms, 36 k-points, bands at 1 k-point) to 24 min (120 atoms, 10 k-points, bands at 17 k-points, cell with vacuum) on 16 vCPUs (Intel Xeon), summing to 41 min.", "HSE06 single point with band energies (24 atoms, 36 k-points, bands at 3 k-points, spin-polarised): 5.2 min on 16 vCPUs (Intel Xeon).", "HSE06 single point, 2 runs (spin-polarised, cell with vacuum): 3.6 min (48 atoms, 4 k-points) and 4.9 min (72 atoms, 2 k-points) on 16 vCPUs (Intel Xeon).", "Together these used 60 vCPU-hours.", "These runs were for 7 cuts of its faces together."]}}